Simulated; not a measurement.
{"formula": "TlYSnBr6", "space_group": "P-31c", "property": "spin–orbit splittings at the band edges", "method": {"name": "r²SCAN with spin–orbit coupling", "program": "dft", "known_error": "In our tests on 11 semiconductors with no atom heavier than tellurium, r²SCAN's split-off energies were typically 5% under the measured ones (in Carrier and Wei, arXiv:cond-mat/0403409), while its gaps are usually too narrow, and its spin splittings have had only one test against measurement (Sakano et al., arXiv:1205.3005)."}, "notes": ["The bands, and so the gap, were made self-consistent with spin–orbit coupling, with no atom moved.", "The crystal has an inversion, which with time reversal keeps every level twofold, so no band's spins are split.", "Coordinates of k are in the reciprocal axes of the conventional cell.", "The remaining notes are on the crystal's structure and ground state.", "The gap of a halide in r²SCAN+rVV10 is typically 25 to 35% too narrow, by our tests.", "With spin–orbit coupling a gap in r²SCAN+rVV10 is usually too narrow, so it needn't be nearer the real one than the gap without."], "structure": {"cell": {"a": 7.487, "c": 13.507}, "sites": [["Tl", "2b", 0, 0, 0], ["Y", "2c", "1/3", "2/3", 0.25], ["Sn", "2d", "2/3", "1/3", 0.25], ["Br", "12i", 0.0169, 0.3767, 0.1295]], "relaxed_in": "r²SCAN+rVV10", "starting_structure": "a calculated one from the Alexandria database"}, "values": {"r²SCAN_gap_without_the_coupling_eV": 3.4, "r²SCAN_gap_with_the_coupling_eV": 3.1, "valence_top_at": "Γ", "conduction_bottom_at": "near k = (0.33, 0.33, 0.17)", "valence_spin_splitting_meV": 0, "valence_spin_splitting_coefficient_α_eV_Å": 0, "conduction_spin_splitting_meV": 0, "conduction_spin_splitting_coefficient_α_eV_Å": 0}, "ground_state": {"method": "r²SCAN+rVV10", "program": "dft", "energy_above_hull_meV_per_atom": 38, "magnetic_order": "none"}, "notes_on_the_results": {"notes": ["Without the coupling, neither edge is a threefold level that lies clear of the other bands, so no split-off energy is given."]}, "run_times": {"this_property": ["r²SCAN single point, 2 runs (18 atoms): 16 s (18 k-points) and 22 s (75 k-points) on 4 vCPUs (Intel Xeon).", "r²SCAN single point with band energies, 3 runs (18 atoms, 18 k-points): from 9 s (bands at 29 k-points) to 12 s (bands at 27 k-points) on 16 vCPUs, summing to 30 s.", "r²SCAN+SOC single point with band energies (18 atoms, 18 k-points, with a search for the band edges over many further k-points): 29 s on 16 vCPUs (Intel Xeon).", "Together these used 18 vCPU-minutes."]}}